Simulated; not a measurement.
{"title": "Ca dissolved in OsAl", "series": ["Ca in intermetallic compounds, on a host atom's site", "Guests in OsAl, on the Al site", "Guests in OsAl, on the Os site"], "method": "Plane-wave PAW DFT in our DFT code, in a neutral periodic cell of the ideal crystal, of fixed size, at 0 K, with no zero-point energy or spin–orbit coupling. The learned potential PET-MAD-S 1.6 proposed starting structures, and gives none of the values. r²SCAN relaxed them with quicker settings: a 2×2×2 k-mesh, a smearing of 0.2 eV, coarser grids, larger cores for a host's late metals, and plane waves that fade out around 390 eV. r²SCAN's energies are single points at those structures, on a 5×5×5 mesh (interpolated from a coarser one) with that cutoff at 570 eV and a search for lower electronic and magnetic states, and are extrapolated from a smearing of 0.1 eV to none. PBEsol, RPBE and optB86b-vdW gave single points on the coarse mesh, with spin only where r²SCAN has moments and with those structures stretched to each one's own lattice, and take r²SCAN's correction for the mesh.", "definitions": "A solution energy is that of putting one guest atom in the crystal, and is positive where that costs energy. The guest comes from face-centred cubic Ca. A removed host atom goes to a reservoir at either of two limits. Each is where the host meets that pure element (hexagonal close-packed Os; face-centred cubic Al) or, if that comes first, where the other element's vacancies cost nothing. Each method has its own limits, which are named as in r²SCAN. These are outer bounds, which ignore antisites, the host's other compounds and any that the guest would form. A relaxation volume is by how much the defect would swell a free crystal, from the cell's pressure. The strain energy is roughly what that swelling would take off the solution energy, and hasn't been taken off. A route's highest saddle includes the making of any vacancy, and so is its activation energy in equilibrium, along its easiest direction. Routes and sites that aren't listed aren't compared, and may be lower.", "known_errors": "These solution energies haven't been checked against measurements. In compounds, activation energies were on average 51% off the measured ones, and 9 of 10 were too high. That misses our mark for the values. In tests, a final mesh 1.6 times as dense moved 9 solution energies by 0.03 eV on average (0.9% of their size, and 0.06 eV at most). Cells of twice the size moved 15 solution energies by 0.05 eV on average (1.4% of their size, and 0.19 eV at most). VASP in our DFT code's place moved 9 solution energies by 0.01 eV on average (0.3% of their size, and 0.03 eV at most).", "doubts": ["Some of these results are doubtful; see the notes after them."], "host": {"name": "OsAl", "structure": "CsCl type", "space_group": "Pm-3m (221)", "r²SCAN lattice constants, Å": [2.998, 2.998, 2.998], "r²SCAN bulk modulus, GPa": 253, "supercell": "108 sites, at least 12.72 Å from their images", "formation energy, eV per atom": {"r²SCAN": -0.44, "PBEsol": -0.35, "RPBE": -0.36, "optB86b-vdW": -0.37}, "r²SCAN mean Bader charges, e": {"Os": -2.29, "Al": 2.29}, "r²SCAN chemical potentials, in eV from the pure elements'": {"Os-rich": {"Os": 0.0, "Al": -0.89}, "Al-rich": {"Os": -0.89, "Al": 0.0}}}, "sites": {"on the Os site": {"solution energy, eV": {"against pure Os": {"r²SCAN": 2.35, "PBEsol": 2.16, "RPBE": 2.31, "optB86b-vdW": 2.02}, "Os-rich": {"r²SCAN": 2.35, "PBEsol": 2.16, "RPBE": 2.31, "optB86b-vdW": 2.02}, "Al-rich": {"r²SCAN": 1.47, "PBEsol": 1.46, "RPBE": 1.58, "optB86b-vdW": 1.29}}, "agreement": "r²SCAN, PBEsol, RPBE and optB86b-vdW put its value against pure Os from 2.02 to 2.35 eV, a spread of 14% of r²SCAN's value.", "in r²SCAN": {"guest's nearest atoms' distances, Å": {"Al": [2.78, 2.78, 2.78, 2.78, 2.78, 2.78, 2.78, 2.78], "Os": [2.99, 2.99, 2.99, 2.99, 3.0, 3.0]}, "guest's Bader charge, e": 1.13, "guest's Bader volume, Å³": 10.8, "guest's moment, μB": 0.0, "relaxation volume, Å³": 11.9, "those distances in the perfect crystal, Å": {"Al": [2.6, 2.6, 2.6, 2.6, 2.6, 2.6, 2.6, 2.6], "Os": [3.0, 3.0, 3.0, 3.0, 3.0, 3.0]}, "guest's distance from the site, Å": 0.0, "largest move of a host atom, Å": 0.18, "strain energy of the fixed cell, eV": 0.08, "atoms around the guest (x y z from it, Å)": "Al 1.61 -1.61 1.60; Al 1.61 1.61 1.60; Al -1.61 -1.61 1.60; Al 1.61 1.61 -1.60; Al -1.61 1.61 1.60; Al 1.61 -1.61 -1.60; Al -1.61 1.61 -1.60; Al -1.61 -1.61 -1.60; Os 0.00 2.99 0.00; Os 2.99 0.00 0.00; Os -2.99 0.00 0.00; Os 0.00 -2.99 0.00; Os 0.00 0.00 -3.00; Os 0.00 0.00 3.00"}}, "on the Al site": {"solution energy, eV": {"against pure Al": {"r²SCAN": 3.96, "PBEsol": 3.59, "RPBE": 3.73, "optB86b-vdW": 3.35}, "Os-rich": {"r²SCAN": 3.07, "PBEsol": 2.89, "RPBE": 3.0, "optB86b-vdW": 2.61}, "Al-rich": {"r²SCAN": 3.96, "PBEsol": 3.59, "RPBE": 3.73, "optB86b-vdW": 3.35}}, "agreement": "r²SCAN, PBEsol, RPBE and optB86b-vdW put its value against pure Al from 3.35 to 3.96 eV, a spread of 15% of r²SCAN's value.", "in r²SCAN": {"guest's nearest atoms' distances, Å": {"Os": [2.72, 2.72, 2.72, 2.72, 2.72, 2.72, 2.72, 2.72], "Al": [2.99, 2.99, 2.99, 2.99, 2.99, 2.99]}, "guest's Bader charge, e": 1.13, "guest's Bader volume, Å³": 9.5, "guest's moment, μB": 0.0, "relaxation volume, Å³": 10.1, "those distances in the perfect crystal, Å": {"Os": [2.6, 2.6, 2.6, 2.6, 2.6, 2.6, 2.6, 2.6], "Al": [3.0, 3.0, 3.0, 3.0, 3.0, 3.0]}, "guest's distance from the site, Å": 0.0, "largest move of a host atom, Å": 0.13, "strain energy of the fixed cell, eV": 0.06, "atoms around the guest (x y z from it, Å)": "Os -1.57 1.57 1.57; Os -1.57 -1.57 1.57; Os 1.57 -1.57 -1.57; Os -1.57 -1.57 -1.57; Os 1.57 1.57 -1.57; Os -1.57 1.57 -1.57; Os 1.57 -1.57 1.57; Os 1.57 1.57 1.57; Al 0.00 -2.99 0.00; Al 2.99 0.00 0.00; Al 0.00 2.99 0.00; Al -2.99 0.00 0.00; Al 0.00 0.00 2.99; Al 0.00 0.00 -2.99"}}}, "compared": {"Os-rich": {"lowest of these sites": {"r²SCAN": "Os site", "PBEsol": "Os site", "RPBE": "Os site", "optB86b-vdW": "Os site"}, "each route's highest saddle over the guest on its lowest site, eV": {"by Os vacancies": {"r²SCAN": 3.92, "PBEsol": 3.98, "RPBE": 3.58, "optB86b-vdW": 3.78}, "by Al vacancies": {"PBEsol": 6.7, "RPBE": 6.11, "optB86b-vdW": 6.24}}, "lowest of these routes": {"r²SCAN": "by Os vacancies", "PBEsol": "by Os vacancies", "RPBE": "by Os vacancies", "optB86b-vdW": "by Os vacancies"}}, "Al-rich": {"lowest of these sites": {"r²SCAN": "Os site", "PBEsol": "Os site", "RPBE": "Os site", "optB86b-vdW": "Os site"}, "each route's highest saddle over the guest on its lowest site, eV": {"by Os vacancies": {"r²SCAN": 3.04, "PBEsol": 3.27, "RPBE": 2.86, "optB86b-vdW": 3.04}, "by Al vacancies": {"PBEsol": 8.82, "RPBE": 8.28, "optB86b-vdW": 8.45}}, "lowest of these routes": {"r²SCAN": "by Os vacancies", "PBEsol": "by Os vacancies", "RPBE": "by Os vacancies", "optB86b-vdW": "by Os vacancies"}}}, "notes_on_the_results": {"doubts": ["The route by Os vacancies has doubts, which its own record lists.", "The route by Al vacancies has doubts, which its own record lists."]}, "run_times": ["r²SCAN relaxation of the perfect supercell, in our DFT code (108 atoms): 31 s on 16 vCPUs (AMD EPYC).", "r²SCAN single points at the full cutoff, on the fine mesh with a search for lower electronic states, and on the coarse mesh, in our DFT code, 3 runs (108 atoms): 37 to 42 s each on one H100.", "single points in PBEsol, RPBE, optB86b-vdW, in our DFT code, 3 runs (108 atoms): 11 to 16 s each on one H100.", "relaxations of a reference crystal or molecule in each functional, in our DFT code, 8 runs (1 to 4 atoms): 6 to 20 s each on 8 vCPUs (AMD EPYC, AMD EPYC 9755, Intel Xeon Platinum 8488C).", "a search for single sites' forms with the learned potential PET-MAD-S 1.6, which only proposes structures, 2 runs (108 atoms): 48 to 52 s each on 4 vCPUs (Intel Xeon).", "r²SCAN relaxations of one site, in our DFT code, 2 runs (108 atoms): 53 to 58 s each on 8 vCPUs (AMD EPYC 9755)."]}